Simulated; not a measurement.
{"formula": "Bi2O3", "space_group": "P-42_1c", "property": "electronic permittivity and Born charges", "method": {"name": "HSE06 perturbation theory, with the ions held, on the structure from r²SCAN", "program": "dft", "known_error": "In our tests of HSE06 on 19 crystals without moments, the electronic permittivity was typically 2% from the measured one, and at worst 35% too low."}, "notes": ["Those differ slightly, which adds to the error of any difference between the runs, and can by itself fail a check.", "The indices and the reflectance, at normal incidence, hold well below the gap and above the vibrations, and the polarisability is by Clausius and Mossotti's relation. A single permittivity is a mean over directions, and the single index and the reflectance follow from the mean electronic permittivity. The principal indices are listed lowest first, and the birefringence is their spread.", "Tensors have x along a and y in the plane of a and b, and a Born tensor is that of the atom at its site's listed position, with a row for each direction of the field. An element's sites are numbered in the structure's order.", "The structure's stability wasn't tested in HSE06.", "The values leave out spin–orbit coupling.", "The remaining notes are on the crystal's structure and ground state.", "A real form can lie above another if it is made at high pressure or temperature. DFT can also misrank two forms, as r²SCAN puts rutile above anatase, and hcp Co above bcc.", "With spin–orbit coupling a gap in r²SCAN is usually too narrow, so it needn't be nearer the real one than the gap without."], "caution": "Some of these results are doubtful; see the notes after them.", "values": {"electronic_permittivity": 5.39, "refractive_index": 2.32, "principal_refractive_indices": [2.313, 2.313, 2.34], "birefringence": 0.027, "reflectance_below_the_gap": 0.158, "electronic_polarisability_Å3_per_formula_unit": 12.3, "electronic_permittivity_tensor": [[5.35, 0, 0], [0, 5.35, 0], [0, 0, 5.48]], "born_charges_e": [{"site": "Bi", "mean": 4.18, "tensor": [[4.91, 0.24, -0.56], [0.48, 3.37, -0.39], [-0.63, -0.62, 4.25]]}, {"site": "O1", "mean": -2.59, "tensor": [[-1.63, 0.52, 0], [0.41, -3.79, 0], [0, 0, -2.34]]}, {"site": "O2", "mean": -2.88, "tensor": [[-2.18, 0.26, -1.2], [0.39, -3.4, 0.75], [-0.96, 0.05, -3.08]]}]}, "measured": ["Measured on Bi2O3 (cubic): refractive index 2.42 (at 589 nm).", "Measured on Bi2O3 (P21/c): refractive index 2.45 (at 589 nm)."], "structure": {"cell": {"a": 7.851, "c": 5.637}, "sites": [["Bi", "8e", 0.0271, 0.2586, 0.243], ["O", "4d", 0, 0.5, 0.4018], ["O", "8e", 0.1794, 0.2111, 0.5467]], "relaxed_in": "r²SCAN", "starting_structure": "a measured one from the Crystallography Open Database"}, "ground_state": {"method": "r²SCAN", "program": "dft", "energy_above_hull_meV_per_atom": 8, "magnetic_order": "none"}, "notes_on_the_results": {"notes": ["The field's k-mesh was a little too coarse. So HSE06's response is corrected by two thirds of the change that r²SCAN shows from that mesh to a converged one, since HSE06's electronic permittivity changed by about that share in our tests. Uncorrected, the mean electronic permittivity is 5.31.", "The remaining notes are on the crystal's structure and ground state.", "The crystal lies 8 meV per atom above another structure of this formula, a measured one (COD 1526458) in space group P2_1/c.", "Without spin–orbit coupling, a wide gap in r²SCAN of an oxide of Bi is typically within about 10% of the measured edge of absorption."]}, "run_times": {"this_property": ["HSE06 single point (20 atoms, 16 k-points): 24 s on 16 vCPUs (AMD EPYC).", "HSE06 DFPT permittivity and Born charges with their ground state (20 atoms, 16 k-points): 10 min on 16 vCPUs (AMD EPYC).", "r²SCAN DFPT permittivity and Born charges with their ground state (20 atoms, 16 k-points): 63 s on 16 vCPUs (AMD EPYC).", "r²SCAN DFPT permittivity and Born charges with their ground state (20 atoms, 48 k-points, further k-points of its own for the field's response): 30 s on 16 vCPUs (AMD EPYC).", "Together these used 3.3 vCPU-hours."]}}